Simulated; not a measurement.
{"formula": "Ca2Ir2Pt", "space_group": "Immm", "property": "Bader charges", "method": {"name": "r²SCAN, with Bader's analysis of the density", "program": "our DFT code", "known_error": "In our tests on over 100 crystals, our DFT code's and VASP's mean charges of an element differed by 0.01 e in the median, and by about 0.3 e at most, in perchlorates, where our DFT code's match a calculation with all the electrons."}, "notes": ["A Bader charge is not an oxidation state: in a salt it's usually smaller, and in an alloy it also counts how the atoms share the space.", "Our own script averages the atoms' charges, and gives any maximum of the density on a bond between two like atoms of a non-metal or metalloid to those atoms.", "Electrons between the atoms, as in an electride, count as an atom's unless the density has a maximum there.", "The values leave out spin–orbit coupling."], "structure": {"cell": {"a": 4.662, "b": 4.97, "c": 8.935}, "sites": [["Ca", "4i", 0, 0, 0.3055], ["Ir", "4g", 0, 0.257, 0], ["Pt", "2b", 0, 0.5, 0.5]], "relaxed_in": "r²SCAN", "starting_structure": "a calculated one from the Alexandria database"}, "values": {"mean_charges_e": {"Ca": 1.4, "Ir": -0.93, "Pt": -0.94}, "mean_basin_volumes_Å3": {"Ca": 13.4, "Ir": 25.2, "Pt": 26.3}}, "ground_state": {"method": "r²SCAN", "program": "our DFT code", "energy_above_hull_meV_per_atom": 81, "magnetic_order": "none"}, "run_times": {"this_property": ["Our DFT code, r²SCAN single point with Bader charges (5 atoms, 864 k-points): 20 s on 4 vCPUs (AMD EPYC)."]}}